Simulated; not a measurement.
{"formula": "Tl2Te", "space_group": "C2/c", "property": "relaxed structure and ground state", "method": {"name": "LAK", "program": "VASP 6.6.1", "in_general": "The crystal is relaxed with density functional theory in VASP, a plane-wave PAW code, using LAK, a meta-GGA functional, with spin. DFT starts from a learned potential's guess (PET-MAD or PET-OMat) where that lies near the starting structure, and from the starting structure too where the guess goes far. A few collinear magnetic orders are tried wherever a moment survives, and the relaxation keeps the starting symmetry unless such an order lowers it. All this is at 0 K, for perfectly ordered crystals, without zero-point energy, spin–orbit coupling, a Hubbard U or long-range dispersion forces. VASP gives the energies, forces and stresses, and our own optimiser moves the atoms and the cell, with the stress corrected for the finite cutoff.", "caveats": ["Spin–orbit coupling, which is left out, may narrow this gap. In our tests on 202 insulators with thallium, pooled over methods from PBE and r²SCAN to hybrids and G₀W₀, it took 0.15 eV off the gap in the median, and up to 1.0."]}, "values": {"volume_Å3_per_atom": 39.8, "density_g_per_cm3": 7.46, "formation_energy_eV_per_atom": -0.403, "band_gap_eV": 1.16, "least_direct_gap_eV": 1.16, "magnetic_order": "none"}, "structure": {"cell": {"a": 16.853, "b": 9.484, "c": 33.255, "beta": 98.74}, "sites": [["Tl", "8f", 0.003, 0.2221, 0.149], ["Tl", "8f", 0.0445, 0.2776, 0.8114], ["Tl", "8f", 0.0889, 0.1206, 0.5892], ["Tl", "8f", 0.0772, 0.4275, 0.9275], ["Tl", "8f", 0.1105, 0.4221, 0.2426], ["Tl", "8f", 0.1291, 0.4641, 0.0386], ["Tl", "8f", 0.1253, 0.0762, -0.0034], ["Tl", "8f", 0.1486, 0.0532, 0.7012], ["Tl", "8f", 0.2005, 0.088, 0.3133], ["Tl", "8f", 0.2029, 0.2161, 0.434], ["Tl", "8f", 0.2292, 0.2285, 0.1245], ["Te", "4e", 0, 0.0937, 0.25], ["Te", "8f", 0.0403, 0.2492, 0.4889], ["Te", "8f", 0.1008, 0.4321, 0.6282], ["Te", "8f", 0.1086, 0.0792, 0.8938], ["Te", "8f", 0.1582, 0.4167, 0.3529], ["Te", "8f", 0.2333, 0.26, 0.7743]], "relaxed_in": "LAK", "starting_structure": "a measured one from the Crystallography Open Database", "before_relaxation": {"space_group": "C2/c", "cell": {"a": 15.662, "b": 8.987, "c": 31.196, "beta": 100.76}, "sites": [["Tl", "8f", 0.0086, 0.2388, 0.1425], ["Tl", "8f", 0.0395, 0.2594, 0.8078], ["Tl", "8f", 0.083, 0.0902, 0.5849], ["Tl", "8f", 0.083, 0.4103, 0.9298], ["Tl", "8f", 0.1055, 0.4425, 0.2383], ["Tl", "8f", 0.1348, 0.4749, 0.036], ["Tl", "8f", 0.1456, 0.0757, 0.0003], ["Tl", "8f", 0.1486, 0.0452, 0.695], ["Tl", "8f", 0.195, 0.0964, 0.3124], ["Tl", "8f", 0.2144, 0.2439, 0.4379], ["Tl", "8f", 0.2205, 0.2372, 0.1204], ["Te", "4e", 0, 0.0988, 0.25], ["Te", "8f", 0.0317, 0.2437, 0.4825], ["Te", "8f", 0.1048, 0.41, 0.6284], ["Te", "8f", 0.1131, 0.0634, 0.895], ["Te", "8f", 0.1584, 0.434, 0.3511], ["Te", "8f", 0.2307, 0.2498, 0.774]]}}, "measured": ["Measured at 293 K: a = 15.662 Å, b = 8.987 Å, c = 31.196 Å and β = 100.76° (Černý et al., Acta Crystallographica C, 2002; COD 2012689). The relaxed volume is 21.8% larger. In the measured cell, the relaxed fractional coordinates put the farthest atom 0.32 Å from its measured place. One Tl atom's nearest neighbours in the measured crystal include Te at 3.30 Å, and in the relaxed one those two lie 3.70 Å apart."], "notes_on_the_results": {"notes": ["Relaxed Tl₂Te: space group C2/c, 66 atoms in the primitive cell, 39.80 Å³ per atom, 7.46 g/cm³", "Neighbours: Tl1 and Tl5 have 4 Te at 3.27 to 3.78 Å [TlTe₄, with angles of 72 to 160°; more Te from 4.03 Å]. Tl2 has 5 Te at 3.36 to 4.08 Å and 6 Tl at 3.86 to 4.13 Å. Tl3 and Tl10 have 3 Te at 3.22 to 3.53 Å and 2 Tl at 3.71 to 3.81 Å [TlTe₃, with angles of 86 to 106°]. Tl4 has 4 Te at 3.28 to 3.79 Å and 1 Tl at 3.68 Å [TlTe₄, with angles of 90 to 165°; 1 more Te at 4.02 Å]. Tl6 has 3 Te (1 at 3.24, 1 at 3.41 and 1 at 3.51 Å) and 3 Tl (1 at 3.68, 1 at 3.71 and 1 at 3.81 Å). Tl7 has 3 Te (1 at 3.33, 1 at 3.39 and 1 at 3.40 Å) and 2 Tl at 3.73 and 3.81 Å [TlTe₃, with angles of 88, 96 and 101°]. Tl8 has 3 Te (1 at 3.28, 1 at 3.45 and 1 at 3.48 Å) and 4 Tl at 3.76 to 3.93 Å [1 more Te at 3.96 Å]. Tl9 has 6 Te at 3.50 to 3.70 Å [TlTe₆ octahedron, angles 84 to 95°]. Tl11 has 4 Te at 3.33 to 3.89 Å and 1 Tl at 3.81 Å [TlTe₄, all to one side, with angles of 78 to 166°]. Te1 has 10 Tl at 3.48 to 4.08 Å. Te2 has 7 Tl at 3.33 to 3.79 Å. Te3 has 7 Tl at 3.22 to 3.89 Å. Te4 and Te6 have 8 Tl at 3.27 to 3.72 Å. Te5 has 7 Tl at 3.28 to 3.63 Å.", "DFT ends in this structure both from the starting structure and from a learned potential's guess.", "Formation energy: −0.403 eV per atom, from hcp Tl (space group P6_3/mmc) and trigonal Te (space group P3_121).", "Magnetism: no moments survive from a start with parallel spins.", "Band gap (LAK): 1.16 eV, direct, at Γ. Spin–orbit coupling, which is left out, may narrow this gap. In our tests on 202 insulators with thallium, pooled over methods from PBE and r²SCAN to hybrids and G₀W₀, it took 0.15 eV off the gap in the median, and up to 1.0."]}, "run_times": {"this_calculation": ["The learned potential PET-MAD, first guess at the structure, which DFT may not use (66 atoms): 12 s on 4 vCPUs (Intel Xeon).", "VASP, LAK single point, 2 runs (66 atoms, 4 k-points, spin-polarised, light settings): 43 to 59 min each on 16 vCPUs (AMD EPYC).", "The learned potential PET-OMat, finite-difference Hessian to precondition DFT's relaxation, 4 runs (66 atoms): 20 to 26 s each on 4 vCPUs, summing to 95 s.", "VASP, LAK relaxation, 4 runs (66 atoms): from 1.8 h (4 k-points, 3 steps) to 4.5 h (4 k-points, 11 steps) on 32 vCPUs (AMD EPYC), summing to 13 h.", "VASP, LAK single point with band energies (66 atoms, 9 k-points, bands at 38 k-points): 3.5 h on 32 vCPUs (Intel Xeon).", "Together these used 560 vCPU-hours."]}}